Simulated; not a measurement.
{"formula": "CeIr2", "space_group": "Fd-3m", "property": "the formation energy and the cohesive energy", "method": {"name": "the RPA on formation and cohesion, starting from the crystal as relaxed in r²SCAN", "program": "VASP 6.6.1", "as_run": ["VASP calculated the energy by the RPA, with exact exchange, on r²SCAN's orbitals, for the structure that r²SCAN relaxed, and moved no atom."], "by_quantity": ["formation energy: RPA"], "in_general": "Exact exchange plus correlation in the random-phase approximation (RPA), on r²SCAN's orbitals, for the relaxed crystal, its elements and most free atoms, without vibrations. It takes metals and magnets. In our tests it missed 41 measured formation enthalpies by 0.05 eV per atom on average, and r²SCAN by 0.07. Twelve light insulators' cohesive energies were 0.1 to 0.4 eV per atom below the measurements in Goldzak et al. (2022). VASP gives the exchange and correlation energies. In a second check, our DFT code repeats them for the crystal and most elements, but no free atom. Our own scripts combine and extrapolate runs with several cutoffs, k-meshes, boxes and frozen cores.", "caveats": ["The error is judged from the changes with the k-mesh and from tests against a second program. It leaves out the RPA's own error.", "The RPA's orbitals, r²SCAN's and not PBEsol's, were chosen here partly because they matched measured energies and volumes slightly better, in tests that may have included this crystal."]}, "notes": ["VASP calculated the energy by the RPA, with exact exchange, on r²SCAN's orbitals, for the structure that r²SCAN relaxed, and moved no atom.", "The error is judged from the changes with the k-mesh and from tests against a second program. It leaves out the RPA's own error. Between two forms of one formula the elements cancel, which usually leaves an error of 0.01 to 0.025 eV per atom. The calculations went as far as 64 k-points for CeIr₂, with reduced cutoffs on the finest mesh."], "values": {"formation_energy_by_the_RPA_in_eV_per_atom": -0.79, "cohesive_energy_by_the_RPA_in_eV_per_atom": null}, "structure": {"origin_choice": 2, "cell": {"a": 7.584}, "sites": [["Ce", "8a", 0.125, 0.125, 0.125], ["Ir", "16d", 0.5, 0.5, 0.5]], "relaxed_in": "r²SCAN", "starting_structure": "a calculated one from the Materials Project"}, "notes_on_the_results": {"notes": ["Formation energy by the RPA: −0.79 ± 0.04 eV per atom, from fcc Ce (space group Fm-3m) and fcc Ir (space group Fm-3m), whose energies were found beforehand. Solid Ce and Ir are as r²SCAN+rVV10 relaxed them.", "r²SCAN itself gives a formation energy of −0.823 eV per atom.", "There is no cohesive energy by the RPA, since this set-up has no energy for a free atom of Ce. r²SCAN itself gives a cohesive energy of 6.90 eV per atom.", "CeIr₂ was run without spin, as is any gapless alloy with at most 0.5 μB on an atom and a net 0.15 per atom, and the error has no allowance for its moments."], "on_the_method": {"uncertainty_of_the_calculation": {"formation energy": "0.04 eV per atom"}}}, "run_times": {"this_calculation": ["Choice of k-meshes: 1 s on 4 vCPUs (AMD EPYC).", "VASP, r²SCAN ground state (6 atoms, 12×12×12 k-mesh): 2.9 min on 16 vCPUs (Intel Xeon).", "VASP, RPA@r²SCAN total energy with its ground state (6 atoms, 3×3×3 k-mesh, 400 eV cutoff, all bands, 267 eV response cutoff): 35 min on 32 vCPUs (AMD EPYC).", "VASP, RPA@r²SCAN total energy at reduced cutoffs with its ground state, 2 runs (6 atoms, 320 eV cutoff, bands to 202 eV, 138 eV response cutoff): 5.5 min (3×3×3 k-mesh) and 11 min (32 k-points) on 16 vCPUs (AMD EPYC).", "VASP, RPA@r²SCAN total energy at reduced cutoffs with its ground state (6 atoms, 4×4×4 k-mesh, 320 eV cutoff, bands to 202 eV, 138 eV response cutoff): 12 min on 32 vCPUs (AMD EPYC).", "Together these used 30 vCPU-hours."]}}